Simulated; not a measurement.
{"material": "Pt₃Sn(111) on Pt₂Si(100) (ThH₂ structure)", "family": "metal films on silicides and a germanide", "design": {"metal": "Pt3Sn(111)", "substrate": "Pt2Si(100)"}, "interface": "Pt₃Sn(111) on Pt₂Si(100) (ThH₂ structure)", "metal_structure": "L1₂", "model": "A clean film on a clean face, at 0 K. It is strained to a common cell with at least six of its atoms to a layer, and never to a smaller one or a multiple of that, even where the two lattices match, so it usually meets the face at many different sites. The work of adhesion is the work to part them, or twice the metal's surface energy if that is less. The contact angle follows from it by the Young–Dupré equation.", "method": "r²SCAN+rVV10 with PAW at 450 eV, in the DFT code. The learned potential PET-MAD searched for the face's reconstruction and the film's placing, and DFT relaxed the lowest that it found, with the ceramic's lower half held and the film's outer layers rigid. There is no dipole correction. Each material's crystal and surface energy, and an insulator's band edges, were calculated once beforehand, and aren't among this design's timed runs.", "check_against_measurements": {"summary": "No measurement of wetting was found for these crystals, so the values are unchecked. On insulating oxides and halides, the same method's changes were 0.73 J/m² off, against 0.84 for predicting none.", "properties": {}}, "warnings": ["The film is perfectly ordered, and none of its elements is let gather at a face. Its contact angle is only formal."], "caution": "Some of these results are doubtful; see the notes after them.", "work_of_adhesion_J_per_m2": 3.08, "work_to_part_J_per_m2": 3.08, "work_to_part_before_sides_relax_J_per_m2": 3.55, "work_to_part_by_PET_MAD_J_per_m2": 2.35, "given_back_as_sides_relax_J_per_m2": {"film": 0.34, "ceramic": 0.13}, "contact_angle_degrees": 37, "metal_surface_energy_J_per_m2": 1.71, "ceramic_surface_energy_mean_of_both_faces_J_per_m2": 2.01, "first_layer_above_highest_ceramic_atom_angstrom": 2.1, "first_layer_to_nearest_ceramic_atom": {"Pt–Pt": {"least_angstrom": 2.63, "mean_angstrom": 2.72, "film_atoms": 12, "film_atoms_near_the_least": 12, "near_means_within_angstrom": 0.35}, "Pt–Si": {"least_angstrom": 2.41, "mean_angstrom": 2.81, "film_atoms": 12, "film_atoms_near_the_least": 7, "near_means_within_angstrom": 0.35}, "Sn–Pt": {"least_angstrom": 2.75, "mean_angstrom": 2.8, "film_atoms": 4, "film_atoms_near_the_least": 4, "near_means_within_angstrom": 0.35}, "Sn–Si": {"least_angstrom": 3.03, "mean_angstrom": 3.43, "film_atoms": 4, "film_atoms_near_the_least": 2, "near_means_within_angstrom": 0.35}}, "in_the_top_angstrom_of_a_cell_of_the_bare_face": "1 Si and 2 Pt", "area_angstrom2": 116.7, "film_principal_strains": [0.0463, 0.0015], "angle_as_laid_between_film_shortest_in_plane_bond_and_face_shortest_repeat_degrees": 31.1, "k_mesh": [4, 2, 1], "crystals": ["Pt₂Si is indexed in I4/mmm, with a = 3.935 Å, c = 5.933 Å, as DFT relaxed it. It started from the Crystallography Open Database's entry 1539010, which PET-MAD relaxed first.", "Pt₃Sn is indexed in Pm-3m, with a = 4.010 Å, as DFT relaxed it. It started from the Crystallography Open Database's entry 1523555, which PET-MAD relaxed first."], "structure_relaxed_by_PET_MAD": {"cell_angstrom": [[0.0, 5.933, 0.0], [-19.673, 0.0, 0.0], [0.0, 0.0, 28.184]], "elements": ["Pt", "Pt", "Pt", "Pt", "Pt", "Pt", "Pt", "Pt", "Pt", "Pt", "Si", "Si", "Si", "Si", "Si", "Pt", "Pt", "Pt", "Pt", "Pt", "Pt", "Pt", "Pt", "Pt", "Pt", "Si", "Si", "Si", "Si", "Si", "Pt", "Pt", "Pt", "Pt", "Pt", "Pt", "Pt", "Pt", "Pt", "Pt", "Si", "Si", "Si", "Si", "Si", "Pt", "Pt", "Pt", "Pt", "Pt", "Pt", "Pt", "Pt", "Pt", "Pt", "Si", "Si", "Si", "Si", "Si", "Pt", "Pt", "Pt", "Pt", "Pt", "Pt", "Pt", "Pt", "Pt", "Pt", "Si", "Si", "Si", "Si", "Si", "Pt", "Pt", "Pt", "Pt", "Pt", "Pt", "Pt", "Pt", "Pt", "Pt", "Pt", "Pt", "Sn", "Sn", "Sn", "Sn", "Pt", "Pt", "Pt", "Pt", "Pt", "Pt", "Pt", "Pt", "Pt", "Pt", "Pt", "Pt", "Sn", "Sn", "Sn", "Sn", "Pt", "Pt", "Pt", "Pt", "Pt", "Pt", "Pt", "Pt", "Pt", "Pt", "Pt", "Pt", "Sn", "Sn", "Sn", "Sn", "Pt", "Pt", "Pt", "Pt", "Pt", "Pt", "Pt", "Pt", "Pt", "Pt", "Pt", "Pt", "Sn", "Sn", "Sn", "Sn"], "positions_angstrom": [[-13.774, 4.548, 5.615], [-9.839, 4.548, 5.615], [-5.905, 4.548, 5.615], [-1.97, 4.548, 5.615], [-17.708, 4.548, 5.615], [-13.774, 1.379, 5.616], [-9.839, 1.379, 5.616], [-5.905, 1.379, 5.616], [-1.97, 1.379, 5.616], [-17.709, 1.379, 5.616], [-15.742, 5.931, 5.5], [-11.807, 5.931, 5.5], [-7.872, 5.931, 5.5], [-3.938, 5.931, 5.5], [-0.003, 5.931, 5.5], [-15.74, 1.495, 7.544], [-11.805, 1.495, 7.544], [-7.871, 1.495, 7.544], [-3.936, 1.495, 7.544], [-0.002, 1.495, 7.544], [-15.74, 4.436, 7.544], [-11.805, 4.436, 7.544], [-7.871, 4.436, 7.544], [-3.936, 4.436, 7.544], [-0.002, 4.436, 7.544], [-13.773, 2.966, 7.466], [-9.838, 2.966, 7.466], [-5.904, 2.966, 7.466], [-1.969, 2.966, 7.466], [-17.707, 2.966, 7.466], [-13.771, 4.45, 9.503], [-9.836, 4.45, 9.503], [-5.902, 4.45, 9.503], [-1.967, 4.45, 9.503], [-17.706, 4.45, 9.503], [-13.771, 1.483, 9.503], [-9.836, 1.483, 9.503], [-5.902, 1.483, 9.503], [-1.967, 1.483, 9.503], [-17.706, 1.483, 9.503], [-15.738, 0.0, 9.503], [-11.804, 0.0, 9.503], [-7.869, 0.0, 9.503], [-3.935, 0.0, 9.503], [0.0, 0.0, 9.503], [-15.74, 1.388, 11.46], [-11.815, 1.424, 11.528], [-7.838, 1.528, 11.474], [-3.95, 1.566, 11.451], [0.004, 1.447, 11.532], [-15.742, 4.319, 11.406], [-11.822, 4.448, 11.522], [-7.883, 4.484, 11.494], [-3.918, 4.522, 11.471], [0.014, 4.466, 11.52], [-13.752, 2.878, 11.525], [-9.86, 2.995, 11.526], [-5.898, 3.032, 11.505], [-1.945, 3.025, 11.516], [-17.725, 2.887, 11.524], [-13.804, 4.258, 13.465], [-9.907, 4.494, 13.518], [-5.857, 4.566, 13.429], [-1.932, 4.573, 13.486], [-17.693, 4.254, 13.473], [-13.915, 1.325, 13.521], [-9.778, 1.538, 13.421], [-5.899, 1.633, 13.557], [-2.026, 1.606, 13.444], [-17.574, 1.354, 13.526], [-15.754, 5.67, 13.386], [-11.853, 5.994, 13.697], [-7.848, 5.967, 13.466], [-3.941, 6.078, 13.458], [0.019, 6.002, 13.654], [-8.451, 8.306, 15.731], [-23.325, 5.158, 15.627], [-18.334, 8.538, 15.886], [-13.232, 5.514, 15.829], [-10.872, 6.903, 15.809], [-25.77, 3.794, 15.959], [-20.79, 6.909, 15.87], [-15.79, 4.508, 15.504], [-8.456, 5.437, 15.715], [-23.377, 8.169, 15.602], [-18.425, 5.57, 15.751], [-13.359, 8.536, 15.865], [-10.905, 3.761, 15.881], [-25.701, 6.771, 16.06], [-20.802, 3.748, 15.875], [-15.848, 7.324, 15.802], [-10.155, 5.352, 18.063], [-24.841, 8.313, 18.144], [-19.994, 5.363, 18.094], [-15.114, 8.452, 18.124], [-12.618, 3.986, 18.13], [-7.708, 6.83, 18.122], [-22.404, 3.843, 18.045], [-17.526, 6.877, 18.094], [-10.115, 8.347, 18.132], [-24.789, 5.333, 18.121], [-19.948, 8.345, 18.169], [-15.075, 5.472, 18.055], [-12.611, 6.965, 18.074], [-7.726, 3.903, 18.078], [-22.458, 6.85, 18.008], [-17.473, 4.011, 18.019], [-11.815, 8.356, 20.369], [-26.57, 5.39, 20.369], [-21.651, 8.356, 20.369], [-16.733, 5.39, 20.369], [-9.356, 3.906, 20.369], [-24.11, 6.873, 20.369], [-19.192, 3.906, 20.369], [-14.274, 6.873, 20.369], [-11.815, 5.39, 20.369], [-26.57, 8.356, 20.369], [-21.651, 5.39, 20.369], [-16.733, 8.356, 20.369], [-9.356, 6.873, 20.369], [-24.11, 3.907, 20.369], [-19.192, 6.873, 20.369], [-14.274, 3.907, 20.369], [-8.536, 8.356, 22.684], [-23.291, 5.39, 22.684], [-18.372, 8.356, 22.684], [-13.454, 5.39, 22.684], [-10.995, 6.873, 22.684], [-25.75, 3.906, 22.684], [-20.832, 6.873, 22.684], [-15.913, 3.906, 22.684], [-8.536, 5.39, 22.684], [-23.291, 8.356, 22.684], [-18.372, 5.39, 22.684], [-13.454, 8.356, 22.684], [-10.995, 3.906, 22.684], [-25.75, 6.873, 22.684], [-20.832, 3.906, 22.684], [-15.913, 6.873, 22.684]]}, "structure_relaxed_by_DFT": {"cell_angstrom": [[0.0, 5.933, 0.0], [-19.673, 0.0, 0.0], [0.0, 0.0, 28.184]], "elements": ["Pt", "Pt", "Pt", "Pt", "Pt", "Pt", "Pt", "Pt", "Pt", "Pt", "Si", "Si", "Si", "Si", "Si", "Pt", "Pt", "Pt", "Pt", "Pt", "Pt", "Pt", "Pt", "Pt", "Pt", "Si", "Si", "Si", "Si", "Si", "Pt", "Pt", "Pt", "Pt", "Pt", "Pt", "Pt", "Pt", "Pt", "Pt", "Si", "Si", "Si", "Si", "Si", "Pt", "Pt", "Pt", "Pt", "Pt", "Pt", "Pt", "Pt", "Pt", "Pt", "Si", "Si", "Si", "Si", "Si", "Pt", "Pt", "Pt", "Pt", "Pt", "Pt", "Pt", "Pt", "Pt", "Pt", "Si", "Si", "Si", "Si", "Si", "Pt", "Pt", "Pt", "Pt", "Pt", "Pt", "Pt", "Pt", "Pt", "Pt", "Pt", "Pt", "Sn", "Sn", "Sn", "Sn", "Pt", "Pt", "Pt", "Pt", "Pt", "Pt", "Pt", "Pt", "Pt", "Pt", "Pt", "Pt", "Sn", "Sn", "Sn", "Sn", "Pt", "Pt", "Pt", "Pt", "Pt", "Pt", "Pt", "Pt", "Pt", "Pt", "Pt", "Pt", "Sn", "Sn", "Sn", "Sn", "Pt", "Pt", "Pt", "Pt", "Pt", "Pt", "Pt", "Pt", "Pt", "Pt", "Pt", "Pt", "Sn", "Sn", "Sn", "Sn"], "positions_angstrom": [[-13.774, 4.548, 5.615], [-9.839, 4.548, 5.615], [-5.905, 4.548, 5.615], [-1.97, 4.548, 5.615], [-17.708, 4.548, 5.615], [-13.774, 1.379, 5.616], [-9.839, 1.379, 5.616], [-5.905, 1.379, 5.616], [-1.97, 1.379, 5.616], [-17.709, 1.379, 5.616], [-15.742, 5.931, 5.5], [-11.807, 5.931, 5.5], [-7.872, 5.931, 5.5], [-3.938, 5.931, 5.5], [-0.003, 5.931, 5.5], [-15.74, 1.495, 7.544], [-11.805, 1.495, 7.544], [-7.871, 1.495, 7.544], [-3.936, 1.495, 7.544], [-0.002, 1.495, 7.544], [-15.74, 4.436, 7.544], [-11.805, 4.436, 7.544], [-7.871, 4.436, 7.544], [-3.936, 4.436, 7.544], [-0.002, 4.436, 7.544], [-13.773, 2.966, 7.466], [-9.838, 2.966, 7.466], [-5.904, 2.966, 7.466], [-1.969, 2.966, 7.466], [-17.707, 2.966, 7.466], [-13.771, 4.45, 9.503], [-9.836, 4.45, 9.503], [-5.902, 4.45, 9.503], [-1.967, 4.45, 9.503], [-17.706, 4.45, 9.503], [-13.771, 1.483, 9.503], [-9.836, 1.483, 9.503], [-5.902, 1.483, 9.503], [-1.967, 1.483, 9.503], [-17.706, 1.483, 9.503], [-15.738, 0.0, 9.503], [-11.804, 0.0, 9.503], [-7.869, 0.0, 9.503], [-3.935, 0.0, 9.503], [0.0, 0.0, 9.503], [-15.739, 1.498, 11.398], [-11.82, 1.457, 11.484], [-7.848, 1.499, 11.481], [-3.957, 1.49, 11.52], [0.011, 1.473, 11.489], [-15.732, 4.384, 11.39], [-11.819, 4.462, 11.48], [-7.85, 4.467, 11.492], [-3.954, 4.484, 11.534], [0.005, 4.455, 11.486], [-13.742, 2.95, 11.488], [-9.847, 2.977, 11.485], [-5.895, 2.987, 11.53], [-1.973, 2.989, 11.526], [-17.729, 2.953, 11.48], [-13.791, 4.437, 13.412], [-9.895, 4.476, 13.406], [-5.936, 4.47, 13.557], [-1.901, 4.503, 13.474], [-17.662, 4.441, 13.397], [-13.857, 1.447, 13.404], [-9.889, 1.506, 13.399], [-5.943, 1.53, 13.556], [-1.92, 1.509, 13.446], [-17.601, 1.484, 13.424], [-15.738, 5.872, 13.266], [-11.911, 5.954, 13.617], [-7.913, 5.966, 13.502], [-3.916, 5.976, 13.576], [0.109, 5.956, 13.53], [-8.228, 7.404, 15.56], [-23.359, 4.486, 15.53], [-18.253, 7.546, 15.99], [-13.03, 4.493, 15.94], [-10.636, 5.986, 15.662], [-25.641, 3.012, 15.969], [-20.688, 6.086, 15.709], [-15.752, 4.711, 15.382], [-8.203, 4.577, 15.556], [-23.311, 7.473, 15.553], [-18.393, 4.587, 15.922], [-13.016, 7.531, 15.956], [-10.713, 3.024, 15.633], [-25.581, 6.014, 16.034], [-20.647, 3.041, 15.649], [-15.639, 8.019, 15.402], [-10.018, 4.489, 17.94], [-24.658, 7.511, 18.099], [-19.97, 4.597, 18.089], [-15.072, 7.49, 17.988], [-12.517, 3.057, 18.181], [-7.62, 6.015, 18.082], [-22.266, 3.076, 17.826], [-17.431, 6.001, 18.088], [-10.03, 7.526, 17.936], [-24.682, 4.516, 18.087], [-19.938, 7.497, 18.094], [-15.023, 4.6, 17.976], [-12.492, 6.019, 18.103], [-7.621, 3.041, 18.067], [-22.348, 6.027, 17.978], [-17.416, 3.122, 18.073], [-11.7, 7.507, 20.305], [-26.455, 4.541, 20.305], [-21.537, 7.507, 20.305], [-16.619, 4.541, 20.305], [-9.241, 3.058, 20.305], [-23.996, 6.024, 20.305], [-19.078, 3.058, 20.305], [-14.159, 6.024, 20.305], [-11.7, 4.541, 20.305], [-26.455, 7.507, 20.305], [-21.537, 4.541, 20.305], [-16.619, 7.507, 20.305], [-9.241, 6.024, 20.305], [-23.996, 3.058, 20.305], [-19.078, 6.024, 20.305], [-14.159, 3.058, 20.305], [-8.422, 7.507, 22.62], [-23.176, 4.541, 22.62], [-18.258, 7.507, 22.62], [-13.34, 4.541, 22.62], [-10.881, 6.024, 22.62], [-25.635, 3.058, 22.62], [-20.717, 6.024, 22.62], [-15.799, 3.058, 22.62], [-8.422, 4.541, 22.62], [-23.176, 7.507, 22.62], [-18.258, 4.541, 22.62], [-13.34, 7.507, 22.62], [-10.881, 3.058, 22.62], [-25.635, 6.024, 22.62], [-20.717, 3.058, 22.62], [-15.799, 6.024, 22.62]]}, "notes_on_the_results": {"warnings": ["The first layer's atoms have moved sideways against one another by 0.6 Å in rms, so that layer has turned or rearranged under the rest of the film, and the results are for that structure. In PET-MAD this placing takes 2.35 J/m² to part, against a median of 2.34 for all 16.", "Relaxed from where they part, the two sides would give 3.19 J/m². The work to part is less, since a side lies lower when it's relaxed as it was first made."]}, "run_times": ["search of a film's placings with PET-MAD (139 atoms): 116 s on 16 vCPUs (AMD EPYC).", "r²SCAN+rVV10 relaxation of a slab, 5 runs (64 to 139 atoms): 70 to 2,853 s each on 16 vCPUs (AMD EPYC)."]}